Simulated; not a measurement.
{"material": "amorphous Mg₀.₇Ta₀.₃O₁.₄₅ on monolayer MoS₂", "family": "amorphous insulators on monolayer channels", "design": {"channel": "MoS2", "host": "Mg", "guest": "Ta", "share": 0.3, "nitrogen": 0}, "what": "one cell of amorphous Mg₀.₇Ta₀.₃O₁.₄₅", "formula": "Mg33Ta14O68", "method": "Quenched from the melt with the learned potential PET-MAD, which also gave the vibrations, and relaxed with its cell in r²SCAN (our DFT code). The gap with vibrations is from one snapshot, so its difference from the gap at rest is noisy. A gap is at Γ. It passes over one filled level for every 20 anions, and up to as many empty ones that are spread over fewer than ten atoms. The optical permittivity is from r²SCAN in VASP.", "check_against_measurements": {"summary": "This method failed its check, against 20 barriers for holes by photoemission on MoS₂ and WS₂ of one or more layers. A change of insulator was 1.31 eV off (root mean square), where 0.5 was allowed and predicting no change gives 1.28. The values were 1.0 eV off, and the worst, one each of TiO₂ and ZnO, 2.5 eV. Three changes of channel on silica were 0.95 eV off, against 0.57. Six conduction edges by internal photoemission were from 0.4 eV too low to 1.4 eV too high. These figures are from before hydrogen was tethered to the anions in the melt. The channel's gap, which the barrier for electrons subtracts, is unchecked, as are the density, the permittivity and the bonds.", "properties": {}}, "caveats": ["By our own rule, a cell is partly crystallised if its cations' strongest Bragg peak is over half a perfect crystal's. Glassy ones have 0.15 to 0.4 of it, and some lie between.", "The hybrid's gaps of these glasses can miss those of real films by about 2 eV either way. Silica's is 9.9 eV against a measured 8.9 (Afanas'ev and Stesmans, 2000)."], "quench_ps": 14.7, "partly_crystallised": false, "density_g_cm3": 5.414, "optical_permittivity_zz": 3.436, "gap_ev": {"r2scan": 4.282, "hse06": 5.426, "dielectric_dependent_pbe0": 6.594, "dielectric_dependent_pbe0_with_vibrations": 6.175}, "cations": {"Mg": {"anions_around": 5.0, "median_bond_angstrom": 2.039}, "Ta": {"anions_around": 5.857, "median_bond_angstrom": 1.981}}, "largest_force_left_ev_angstrom": 0.034, "structure_from_learned_potential": {"lattice_angstrom": [[11.073, 0.0, 0.0], [0.0, 11.073, 0.0], [0.0, 0.0, 11.073]], "sites_fractional": [["O", 0.5167, 0.4445, 0.5128], ["O", 0.4196, 0.2096, 0.5926], ["O", 0.6858, 0.6358, 0.1277], ["O", 0.3733, 0.0285, 0.0224], ["Mg", 0.4475, 0.9391, 0.1714], ["Mg", 0.593, 0.4917, 0.1454], ["Mg", 0.594, 0.8913, 0.4345], ["Mg", 0.5307, 0.7011, 0.6484], ["O", 0.0257, 0.5875, 0.5197], ["Ta", 0.0869, 0.034, 0.7721], ["O", 0.3181, 0.9287, 0.5364], ["Mg", 0.9372, 0.4372, 0.5627], ["Ta", 0.5655, 0.2287, 0.2069], ["O", 0.8399, 0.2776, 0.9265], ["Mg", 0.2273, 0.4138, 0.2476], ["Ta", 0.1001, 0.8598, 0.1516], ["Mg", 0.4858, 0.1588, 0.9184], ["O", 0.0296, 0.0639, 0.409], ["O", 0.2132, 0.2522, 0.1674], ["Mg", 0.9559, 0.7827, 0.9047], ["O", 0.4362, 0.7443, 0.0101], ["Mg", 0.3624, 0.4158, 0.0236], ["O", 0.7231, 0.0335, 0.7454], ["Mg", 0.6663, 0.7511, 0.9963], ["O", 0.4581, 0.3528, 0.1734], ["O", 0.247, 0.9542, 0.7905], ["Mg", 0.33, 0.6673, 0.1525], ["Ta", 0.0779, 0.6232, 0.3547], ["O", 0.8905, 0.7899, 0.4961], ["O", 0.7217, 0.0886, 0.241], ["O", 0.1998, 0.1589, 0.6717], ["O", 0.0322, 0.7007, 0.2072], ["O", 0.093, 0.3954, 0.9106], ["Mg", 0.9425, 0.1603, 0.5358], ["O", 0.1658, 0.6878, 0.6876], ["O", 0.4766, 0.5417, 0.7239], ["O", 0.8133, 0.0499, 0.0214], ["O", 0.1212, 0.7829, 0.4384], ["O", 0.718, 0.3555, 0.2006], ["Mg", 0.8498, 0.1056, 0.8525], ["Mg", 0.8033, 0.212, 0.0919], ["Mg", 0.2909, 0.5638, 0.7051], ["O", 0.6148, 0.8886, 0.1069], ["Ta", 0.7766, 0.9438, 0.1428], ["O", 0.4583, 0.102, 0.2457], ["O", 0.5639, 0.2654, 0.7893], ["O", 0.1439, 0.0323, 0.145], ["O", 0.609, 0.6177, 0.3931], ["Mg", 0.3163, 0.8013, 0.4005], ["O", 0.7323, 0.8269, 0.3243], ["Mg", 0.4664, 0.3697, 0.6717], ["Mg", 0.6595, 0.356, 0.912], ["Ta", 0.2406, 0.141, 0.043], ["O", 0.2558, 0.8255, 0.2139], ["O", 0.6127, 0.2145, 0.035], ["O", 0.3057, 0.4022, 0.4179], ["O", 0.9756, 0.6088, 0.9446], ["O", 0.4081, 0.7628, 0.7662], ["Mg", 0.3479, 0.0572, 0.6673], ["Mg", 0.7872, 0.9027, 0.6312], ["O", 0.253, 0.1563, 0.4206], ["Ta", 0.8905, 0.3925, 0.2603], ["O", 0.925, 0.4598, 0.7357], ["Mg", 0.2756, 0.8238, 0.6722], ["O", 0.902, 0.7472, 0.7268], ["O", 0.3033, 0.5587, 0.8836], ["O", 0.4592, 0.5821, 0.2422], ["O", 0.5226, 0.4842, 0.9756], ["Ta", 0.603, 0.1282, 0.6739], ["O", 0.6611, 0.7874, 0.5649], ["O", 0.6986, 0.2427, 0.5933], ["O", 0.6276, 0.6948, 0.8315], ["Mg", 0.7095, 0.1368, 0.4252], ["Mg", 0.5912, 0.731, 0.2414], ["O", 0.2463, 0.6089, 0.3377], ["O", 0.13, 0.1405, 0.9136], ["Mg", 0.9046, 0.9366, 0.3902], ["O", 0.0692, 0.3095, 0.5303], ["O", 0.9074, 0.46, 0.1032], ["O", 0.114, 0.8109, 0.998], ["O", 0.075, 0.9166, 0.63], ["Mg", 0.7803, 0.5989, 0.7492], ["Mg", 0.3937, 0.9001, 0.8849], ["Ta", 0.4687, 0.6235, 0.882], ["Mg", 0.4394, 0.1407, 0.4257], ["Mg", 0.1456, 0.5573, 0.9702], ["Mg", 0.0934, 0.1545, 0.2751], ["O", 0.817, 0.0305, 0.5078], ["O", 0.4718, 0.8403, 0.3191], ["O", 0.2772, 0.39, 0.6767], ["Ta", 0.9222, 0.4366, 0.9032], ["Mg", 0.1981, 0.2949, 0.8145], ["O", 0.8456, 0.3467, 0.4288], ["O", 0.8661, 0.5861, 0.3303], ["Mg", 0.6794, 0.3848, 0.4863], ["O", 0.06, 0.4526, 0.3082], ["O", 0.9689, 0.9544, 0.8564], ["O", 0.5878, 0.2563, 0.3766], ["O", 0.9416, 0.9227, 0.2156], ["O", 0.4796, 0.0398, 0.7843], ["Mg", 0.1659, 0.9982, 0.4867], ["Ta", 0.7609, 0.674, 0.4419], ["O", 0.3335, 0.2587, 0.9419], ["O", 0.9663, 0.1408, 0.7119], ["O", 0.8323, 0.805, 0.0359], ["Ta", 0.0276, 0.7467, 0.6068], ["O", 0.2461, 0.5187, 0.1085], ["O", 0.9445, 0.2415, 0.2143], ["Mg", 0.8668, 0.6363, 0.1113], ["Ta", 0.2339, 0.2831, 0.5382], ["Ta", 0.4265, 0.5412, 0.4101], ["O", 0.7686, 0.5536, 0.5674], ["O", 0.5689, 0.0444, 0.5181], ["O", 0.7575, 0.4994, 0.8936], ["O", 0.3895, 0.6669, 0.5193]]}, "structure_after_r2scan": {"lattice_angstrom": [[11.178, 0.027, 0.127], [0.027, 10.947, -0.011], [0.127, -0.011, 11.089]], "sites_fractional": [["O", 0.5137, 0.4409, 0.5147], ["O", 0.4356, 0.204, 0.6058], ["O", 0.6851, 0.6319, 0.1263], ["O", 0.3723, 0.0279, 0.026], ["Mg", 0.4449, 0.9344, 0.1708], ["Mg", 0.5909, 0.4883, 0.1475], ["Mg", 0.5786, 0.8857, 0.4331], ["Mg", 0.531, 0.7015, 0.6541], ["O", 0.0237, 0.5892, 0.5152], ["Ta", 0.0857, 0.0379, 0.7709], ["O", 0.3212, 0.9281, 0.5378], ["Mg", 0.932, 0.4412, 0.5592], ["Ta", 0.565, 0.2231, 0.211], ["O", 0.8397, 0.2771, 0.9255], ["Mg", 0.2299, 0.408, 0.2487], ["Ta", 0.0964, 0.8563, 0.1459], ["Mg", 0.49, 0.1576, 0.9225], ["O", 0.0458, 0.073, 0.4064], ["O", 0.2105, 0.2473, 0.1669], ["Mg", 0.9569, 0.7819, 0.9021], ["O", 0.4328, 0.7451, 0.0141], ["Mg", 0.3643, 0.4137, 0.0265], ["O", 0.7241, 0.0327, 0.7414], ["Mg", 0.6691, 0.7495, 0.9957], ["O", 0.4554, 0.3467, 0.1763], ["O", 0.2463, 0.9577, 0.7921], ["Mg", 0.3288, 0.6663, 0.1597], ["Ta", 0.0776, 0.6212, 0.3499], ["O", 0.8831, 0.7909, 0.5001], ["O", 0.7196, 0.0909, 0.2389], ["O", 0.2021, 0.162, 0.6688], ["O", 0.0292, 0.6963, 0.2033], ["O", 0.093, 0.3981, 0.9076], ["Mg", 0.9466, 0.1691, 0.5307], ["O", 0.1633, 0.6871, 0.6823], ["O", 0.483, 0.5403, 0.7278], ["O", 0.8121, 0.0463, 0.0221], ["O", 0.1069, 0.7906, 0.4317], ["O", 0.7175, 0.3586, 0.204], ["Mg", 0.8466, 0.1028, 0.8503], ["Mg", 0.8001, 0.2108, 0.0903], ["Mg", 0.2984, 0.5713, 0.7043], ["O", 0.6159, 0.8861, 0.1112], ["Ta", 0.7759, 0.9417, 0.1466], ["O", 0.4631, 0.0942, 0.2534], ["O", 0.5682, 0.266, 0.7956], ["O", 0.1322, 0.0306, 0.1282], ["O", 0.6072, 0.6127, 0.3941], ["Mg", 0.3066, 0.7987, 0.4022], ["O", 0.7226, 0.8209, 0.3246], ["Mg", 0.4695, 0.3689, 0.6772], ["Mg", 0.6629, 0.358, 0.9129], ["Ta", 0.2393, 0.1408, 0.0374], ["O", 0.2482, 0.829, 0.2096], ["O", 0.615, 0.2153, 0.0387], ["O", 0.3046, 0.4084, 0.4178], ["O", 0.9754, 0.6078, 0.9435], ["O", 0.4001, 0.7583, 0.768], ["Mg", 0.3508, 0.059, 0.6747], ["Mg", 0.7788, 0.9092, 0.6172], ["O", 0.2715, 0.1629, 0.432], ["Ta", 0.8851, 0.3936, 0.2581], ["O", 0.924, 0.4594, 0.7323], ["Mg", 0.2719, 0.8257, 0.6745], ["O", 0.9042, 0.7439, 0.7273], ["O", 0.3053, 0.5552, 0.8843], ["O", 0.4585, 0.5782, 0.2437], ["O", 0.5227, 0.4834, 0.9788], ["Ta", 0.6028, 0.1313, 0.6742], ["O", 0.6542, 0.7874, 0.5627], ["O", 0.6972, 0.2468, 0.5944], ["O", 0.6233, 0.6981, 0.8324], ["Mg", 0.7165, 0.137, 0.423], ["Mg", 0.5887, 0.7261, 0.2403], ["O", 0.2453, 0.6184, 0.3385], ["O", 0.1306, 0.1467, 0.9091], ["Mg", 0.9333, 0.9358, 0.3981], ["O", 0.0703, 0.3167, 0.5301], ["O", 0.9088, 0.458, 0.1018], ["O", 0.1148, 0.801, 0.994], ["O", 0.0783, 0.9193, 0.6284], ["Mg", 0.78, 0.5987, 0.7468], ["Mg", 0.391, 0.8996, 0.8857], ["Ta", 0.4672, 0.6225, 0.8864], ["Mg", 0.4494, 0.1428, 0.4353], ["Mg", 0.146, 0.559, 0.9737], ["Mg", 0.0776, 0.1503, 0.2558], ["O", 0.8303, 0.0359, 0.5003], ["O", 0.4618, 0.8304, 0.3168], ["O", 0.2826, 0.3932, 0.676], ["Ta", 0.924, 0.4369, 0.8992], ["Mg", 0.2024, 0.2988, 0.8144], ["O", 0.8477, 0.3399, 0.4291], ["O", 0.861, 0.5821, 0.3292], ["Mg", 0.6796, 0.3886, 0.4866], ["O", 0.0598, 0.451, 0.3041], ["O", 0.9708, 0.9561, 0.8582], ["O", 0.59, 0.2563, 0.378], ["O", 0.9389, 0.9226, 0.2202], ["O", 0.4816, 0.0366, 0.7892], ["Mg", 0.1782, 0.0152, 0.4914], ["Ta", 0.757, 0.6769, 0.4395], ["O", 0.3352, 0.2591, 0.9393], ["O", 0.968, 0.1435, 0.7089], ["O", 0.834, 0.8033, 0.0373], ["Ta", 0.0269, 0.7482, 0.6047], ["O", 0.2465, 0.5173, 0.1112], ["O", 0.9364, 0.2394, 0.2087], ["Mg", 0.865, 0.6339, 0.1076], ["Ta", 0.2318, 0.2916, 0.5392], ["Ta", 0.4291, 0.5416, 0.4136], ["O", 0.7657, 0.5525, 0.5665], ["O", 0.5799, 0.0411, 0.5169], ["O", 0.7601, 0.5041, 0.8958], ["O", 0.3855, 0.6644, 0.5259]]}, "run_times": ["r²SCAN and HSE06 on the channel in our DFT code, 2 runs (3 to 12 atoms): 8 to 30 s each on 16 vCPUs (AMD EPYC, Intel Xeon).", "melt, quench and vibrations of the glass with PET-MAD, 6 runs (115 atoms): 2,219 to 2,625 s each on 4 vCPUs (AMD EPYC).", "r²SCAN relaxation of the glass in our DFT code, 6 runs (115 atoms): 159 to 523 s each on 16 vCPUs (AMD EPYC).", "levels of the glass in our DFT code, once with HSE06 and twice with dielectric-dependent PBE0, 6 runs (115 atoms): 299 to 588 s each on 16 vCPUs (AMD EPYC).", "melt and quench of the film with PET-MAD, 16 runs (142 atoms): 859 to 3,323 s each on 4 vCPUs (AMD EPYC, Intel Xeon).", "relaxation of the sheet on the film with PET-MAD and D3, 16 runs (178 atoms): 377 to 754 s each on 4 vCPUs (AMD EPYC, Intel Xeon).", "r²SCAN+rVV10 relaxation of the stack in our DFT code, 16 runs (178 atoms): 63 to 123 s each on 16 vCPUs (AMD EPYC)."]}